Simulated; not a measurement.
{"formula": "Sc4NbZn5", "space_group": "P4/mmm", "property": "electric field gradients and quadrupole couplings", "method": {"name": "r²SCAN", "program": "dft", "known_error": "In our tests on 74 crystals, 83 quadrupole couplings of various elements lay typically 10% from the measured ones, and within 25% four times in five, though small ones can be far off."}, "notes": ["The gradients are for atoms at rest. Vzz is the tensor's principal value of largest size. A coupling is the size of eQVzz/h, for the isotope's tabulated quadrupole moment Q (Stone, IAEA, INDC(NDS)-0833, 2021). A site's number counts its element's sites in the structure's order."], "caution": "Some of these results are doubtful; see the notes after them.", "values": {"sites": {"Sc1": {"Vzz_1e21_V_per_m2": -1.17, "asymmetry": 0.0, "isotope": "45Sc", "quadrupole_coupling_size_MHz": 6.2, "highest_NQR_line_MHz": 1.33}, "Sc2": {"Vzz_1e21_V_per_m2": -0.19, "asymmetry": 0.0, "isotope": "45Sc", "quadrupole_coupling_size_MHz": 0.993, "highest_NQR_line_MHz": 0.213}, "Nb": {"Vzz_1e21_V_per_m2": 0.92, "asymmetry": 0.0, "Vzz_axis": "along c", "isotope": "93Nb", "quadrupole_coupling_size_MHz": 7.15, "highest_NQR_line_MHz": 1.19}, "Zn1": {"Vzz_1e21_V_per_m2": -0.27, "asymmetry": 0.0, "isotope": "67Zn", "quadrupole_coupling_size_MHz": 0.785, "highest_NQR_line_MHz": 0.236}, "Zn2": {"Vzz_1e21_V_per_m2": -0.19, "asymmetry": 0.0, "isotope": "67Zn", "quadrupole_coupling_size_MHz": 0.563, "highest_NQR_line_MHz": 0.169}, "Zn3": {"Vzz_1e21_V_per_m2": -0.18, "asymmetry": 0.0, "isotope": "67Zn", "quadrupole_coupling_size_MHz": 0.542, "highest_NQR_line_MHz": 0.163}}}, "structure": {"cell": {"a": 3.291, "c": 16.454}, "sites": [["Sc", "2g", 0, 0, 0.1932], ["Sc", "2g", 0, 0, 0.3974], ["Nb", "1a", 0, 0, 0], ["Zn", "1d", 0.5, 0.5, 0.5], ["Zn", "2h", 0.5, 0.5, 0.0939], ["Zn", "2h", 0.5, 0.5, 0.2939]], "relaxed_in": "r²SCAN", "starting_structure": "a calculated one from the Alexandria database"}, "ground_state": {"method": "r²SCAN", "program": "dft", "energy_above_hull_meV_per_atom": 56, "magnetic_order": "none"}, "notes_on_the_results": {"notes": ["By Löwdin's projections, Nb's d orbitals hold 4.82 electrons, and dxy + dx²−y² − (dxz + dyz)/2 − dz² is −0.13, with z along the axis of Vzz. These counts move charge from anions to cations, so they compare only between sites with like neighbours, and to about 0.03 electron. A positive imbalance makes Vzz more positive, but uneven p orbitals, which aren't counted, often outweigh it.", "At Sc1, Sc2, Zn1, Zn2 and Zn3, a coarser mesh of k-points may change the gradient by up to a quarter, or by 0.04 × 10²¹ V/m² where it is small."]}, "run_times": {"this_property": ["r²SCAN single point with electric field gradients (10 atoms, 2,352 k-points): 18 s on 16 vCPUs (AMD EPYC).", "r²SCAN single point with electric field gradients (10 atoms, 1,024 k-points): 29 s on 4 vCPUs (AMD EPYC).", "r²SCAN single point (10 atoms, 484 k-points): 22 s on 4 vCPUs (AMD EPYC).", "Together these used 8.2 vCPU-minutes."]}}